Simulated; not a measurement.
{"formula": "CuAg2", "space_group": "I4/mmm", "property": "electric field gradients and quadrupole couplings", "method": {"name": "r²SCAN", "program": "dft", "known_error": "In our tests on 74 crystals, 83 quadrupole couplings of various elements lay typically 10% from the measured ones, and within 25% four times in five, though small ones can be far off."}, "notes": ["The remaining notes are on the crystal's structure and ground state.", "Another structure of this formula, one from OQMD in space group I4/mmm too but with its atoms arranged differently, lies 21 meV per atom below the crystal."], "caution": "Some of these results are doubtful; see the notes after them.", "structure": {"cell": {"a": 2.865, "c": 33.63}, "sites": [["Cu", "2a", 0, 0, 0], ["Cu", "4e", 0, 0, 0.2293], ["Ag", "4e", 0, 0, 0.1145], ["Ag", "4e", 0, 0, 0.3233], ["Ag", "4e", 0, 0, 0.4476]], "relaxed_in": "r²SCAN", "starting_structure": "a calculated one from the Open Quantum Materials Database"}, "values": {"sites": null}, "ground_state": {"method": "r²SCAN", "program": "dft", "energy_above_hull_meV_per_atom": 62, "magnetic_order": "none"}, "notes_on_the_results": {"notes": ["The gradients are for atoms at rest. Vzz is the tensor's principal value of largest size, in 10²¹ V/m², and η its asymmetry. C_Q is the size of eQVzz/h, for ⁶³Cu, which has spin 3/2 and Q = −220 mb (Stone, IAEA, INDC(NDS)-0833, 2021). A site's number counts its element's sites in the structure's order. None is given as a value, since a gradient at Cu didn't settle.", "The gradient at Cu1 didn't settle, since its Vzz of about −0.14 changes by 0.04 on a coarser mesh of k-points.", "At Cu2, Vzz = +0.158 along c and η = 0, so ⁶³Cu has C_Q = 0.840 MHz and its NQR line at 0.420 MHz. A coarser mesh of k-points changes it by 5%.", "By Löwdin's projections, Cu2's d orbitals hold 9.83 electrons, and dxy + dx²−y² − (dxz + dyz)/2 − dz² is 0.00, with z along the axis of Vzz. These counts move charge from anions to cations, so they compare only between sites with like neighbours, and to about 0.03 electron. A positive imbalance makes Vzz more positive, but uneven p orbitals, which aren't counted, often outweigh it.", "Vzz at other sites: Ag1 −0.35, Ag2 −0.67, Ag3 +0.48. Vzz at Ag1 is unsure, since it changes much with the k-points.", "At another element's site that isn't called unsure, a coarser mesh of k-points may change the gradient by up to a quarter, or by 0.04 × 10²¹ V/m² where it is small."]}, "run_times": {"this_property": ["r²SCAN single point with electric field gradients (9 atoms, 3,136 k-points): 48 s on 16 vCPUs (Intel Xeon).", "r²SCAN single point with electric field gradients (9 atoms, 1,352 k-points): 94 s on 4 vCPUs (Intel Xeon).", "r²SCAN single point (9 atoms, 576 k-points): 81 s on 4 vCPUs (Intel Xeon).", "Together these used 24 vCPU-minutes."]}}